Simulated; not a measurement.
{"formula": "Ca3Cu5Ga6", "space_group": "Pmmn", "property": "Bader charges", "method": {"name": "r²SCAN, with Bader's analysis of the density", "program": "our DFT code", "known_error": "In our tests on over 100 crystals, our DFT code's and VASP's mean charges of an element differed by 0.01 e in the median, and by about 0.3 e at most, in perchlorates, where our DFT code's match a calculation with all the electrons."}, "notes": ["Sites are numbered by element in the order of the structure's list, and are given only where an element's atoms differ by 0.05 e or more.", "A Bader charge is not an oxidation state: in a salt it's usually smaller, and in an alloy it also counts how the atoms share the space.", "Our own script averages the atoms' charges, and gives any maximum of the density on a bond between two like atoms of a non-metal or metalloid to those atoms.", "Electrons between the atoms, as in an electride, count as an atom's unless the density has a maximum there."], "structure": {"origin_choice": 2, "cell": {"a": 4.169, "b": 12.431, "c": 9.249}, "sites": [["Ca", "2a", 0.25, 0.25, 0.2389], ["Ca", "4e", 0.25, 0.5543, 0.2577], ["Cu", "2a", 0.25, 0.25, 0.7138], ["Cu", "4e", 0.25, 0.1394, 0.9542], ["Cu", "4e", 0.25, 0.5898, 0.633], ["Ga", "2b", 0.25, 0.75, 0.0699], ["Ga", "2b", 0.25, 0.75, 0.4711], ["Ga", "4e", 0.25, 0.102, 0.5142], ["Ga", "4e", 0.25, 0.5693, 0.9144]], "relaxed_in": "r²SCAN", "starting_structure": "a calculated one from the Alexandria database"}, "values": {"mean_charges_e": {"Ca": 1.36, "Cu": -0.51, "Ga": -0.25}, "charges_of_unlike_sites_e": {"Ca1": 1.4, "Ca2": 1.33, "Cu1": -0.37, "Cu2": -0.47, "Cu3": -0.63, "Ga1": -0.17, "Ga2": -0.13, "Ga3": -0.29, "Ga4": -0.3}, "mean_basin_volumes_Å3": {"Ca": 13.2, "Cu": 17.2, "Ga": 19.0}}, "ground_state": {"method": "r²SCAN", "program": "our DFT code", "energy_above_hull_meV_per_atom": 39, "magnetic_order": "none"}, "run_times": {"this_property": ["Our DFT code, r²SCAN single point with Bader charges (28 atoms, 192 k-points): 50 s on 16 vCPUs (Intel Xeon)."]}}